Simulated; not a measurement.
{"formula": "Sc2Ti2Sb2N", "space_group": "I4/mmm", "property": "magnetic ordering temperature, exchange couplings and magnons", "method": {"name": "r²SCAN linear response, with a classical Monte Carlo", "program": "The DFT code and UppASD 6.0.2"}, "notes": ["The spins are turned slightly, with all the electrons free to relax, and the energy is mapped on E = −Σ J e·e over pairs of unit vectors, so a positive J favours parallel spins.", "The model leaves out anisotropy, which can hold a collinear order against a small gain.", "The Curie–Weiss temperature is much rougher than an ordering temperature, and can have the wrong sign where couplings compete.", "A coupling's neighbours are the number of such pairs that an atom of its first site has, on average.", "The values leave out spin–orbit coupling.", "The remaining notes are on the crystal's structure and ground state.", "r²SCAN can give a metal moments that are too large, or that the real one lacks, and can choose the wrong order."], "caution": "Some of these results are doubtful; see the notes after them.", "structure": {"cell": {"a": 4.175, "c": 14.727}, "sites": [["Sc", "4e", 0, 0, 0.1569], ["Ti", "4c", 0, 0.5, 0], ["Sb", "4e", 0, 0, 0.3578], ["N", "2a", 0, 0, 0]], "relaxed_in": "r²SCAN", "starting_structure": "a calculated one from the Alexandria database"}, "values": {"neel_temperature_K": null, "mean_field_temperature_K": null, "curie_weiss_temperature_K": -166, "model_keeps_the_order": false, "magnon_bandwidth_meV": null, "mean_spins_with_what_they_induce_μB": {"Ti": 0.87}, "chief_couplings": [{"pair": "Ti–Ti", "distance_Å": 2.95, "neighbours": 2, "spins": "parallel", "J_meV": 10.9}, {"pair": "Ti–Ti", "distance_Å": 2.95, "neighbours": 2, "spins": "opposed", "J_meV": -0.2}, {"pair": "Ti–Ti", "distance_Å": 4.18, "neighbours": 1, "spins": "opposed", "J_meV": -20.6}, {"pair": "Ti–Ti", "distance_Å": 4.18, "neighbours": 2, "spins": "half opposed", "J_meV": -6.4}, {"pair": "Ti–Ti", "distance_Å": 4.18, "neighbours": 1, "spins": "parallel", "J_meV": -1.0}, {"pair": "Ti–Ti", "distance_Å": 5.9, "neighbours": 2, "spins": "opposed", "J_meV": -6.6}, {"pair": "Ti–Ti", "distance_Å": 5.9, "neighbours": 2, "spins": "opposed", "J_meV": -2.5}, {"pair": "Ti–Ti", "distance_Å": 6.6, "neighbours": 2, "spins": "parallel", "J_meV": -2.0}, {"pair": "Ti–Ti", "distance_Å": 6.6, "neighbours": 4, "spins": "opposed", "J_meV": -1.2}, {"pair": "Ti–Ti", "distance_Å": 6.6, "neighbours": 2, "spins": "parallel", "J_meV": -0.4}, {"pair": "Ti–Ti", "distance_Å": 7.36, "neighbours": 1, "spins": "opposed", "J_meV": -1.3}, {"pair": "Ti–Ti", "distance_Å": 7.36, "neighbours": 1, "spins": "parallel", "J_meV": -0.8}, {"pair": "Ti–Ti", "distance_Å": 8.35, "neighbours": 1, "spins": "parallel", "J_meV": 1.2}, {"pair": "Ti–Ti", "distance_Å": 8.35, "neighbours": 1, "spins": "parallel", "J_meV": -1.1}, {"pair": "Ti–Ti", "distance_Å": 8.35, "neighbours": 2, "spins": "parallel", "J_meV": -0.6}]}, "ground_state": {"method": "r²SCAN", "program": "dft", "energy_above_hull_meV_per_atom": 83, "magnetic_order": "antiferromagnetic", "kind_of_order_is_decided_in_this_method": null}, "notes_on_the_results": {"notes": ["In this calculation it is a metal.", "All of one atom's couplings add up to: Ti +58.1 meV. In such a sum each counts as positive where it favours this order. The model fades them out between 12 and 24 Å, and each sum is of the faded ones, though the chief couplings are given whole. Pairs that the crystal's symmetry relates have different couplings in this order, which no Heisenberg model on a rigid lattice would give. One cause may be that the order strains the cell, so that the pairs' lengths differ from those listed by up to 0.08 Å. The couplings are therefore averaged, and then add up to: Ti +18.6 meV. In the model, parallel spins lie 30 meV per spin above this order, with the structure held.", "Cooled in UppASD, the model ends in a spiral or canted state, 5.6 meV per spin below this order. That gain is 37.4% of the cooled state's energy. In that state the Ti–Ti pairs at 4.18 Å that are parallel in this order have a mean cosine of −0.50, and the Ti–Ti pairs at 5.90 Å that are opposed in this order have a mean cosine of +0.25. That is for the averaged couplings. With those that were calculated, a small turn lowers this order's energy.", "In a classical Monte Carlo (UppASD) the cooled state orders at 51 K, against 115 K in mean field. Since that state isn't the collinear order that was calculated, neither of its temperatures is given as a value. Couplings from small turns may not hold so far from the calculated order, so they suggest only that turning some spins would lower it. Moments this small change their size as they turn, which the model leaves out, so the temperatures may be wrong by a factor of two or more.", "The response is on a k-mesh of 432 points, with a smearing of 0.1 eV.", "A metal's distant couplings converge slowly. In our test on 142 metals of up to 16 atoms, by the force theorem, a k-mesh 1.5 times as fine, with the couplings faded out by 36 Å, changed the mean-field temperature by a median 1%. It changed those stiffnesses and magnon speeds that we would give as values by a median 3%, and one in ten by over 14%, and it reversed the order's stability against small turns in 9 of the metals.", "The remaining notes are on the crystal's structure and ground state.", "Whether the kind of order is decided isn't given, since it didn't pass our checks.", "In its magnetic order, a distortion strains the crystal by up to 0.8% and shifts atoms by up to 0.02 Å, which is averaged out in the structure that is given."]}, "run_times": {"this_property": ["r²SCAN single point (14 atoms, 80 k-points, spin-polarised, light settings): 9 s on 16 vCPUs (AMD EPYC).", "r²SCAN single point with exchange couplings (14 atoms, 432 k-points, spin-polarised): 14 min on 60 vCPUs (Intel Xeon).", "UppASD, classical Heisenberg Monte Carlo temperature scan with the model's ground state (4 spins and 1,836 couplings per cell, supercells of some thousands of spins): 11 min on 2 vCPUs (AMD EPYC).", "Together these used 14 vCPU-hours."]}}